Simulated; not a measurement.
{"formula": "Cu2ZnGeSe2S2", "space_group": "Pmn2_1", "property": "Seebeck coefficient against doping and temperature", "of": {"carriers": "holes"}, "method": {"name": "Boltzmann equation at a constant relaxation time, on r²SCAN's bands with spin–orbit coupling", "program": "The DFT code and BoltzTraP2 26.3.1", "known_error": "In our tests on 18 doped crystals with gaps under 1 eV in r²SCAN, it missed 76 measured coefficients by 24 μV/K in the median, and nine in ten by under 100."}, "notes": ["BoltzTraP2 interpolated the bands from 118 k-points that symmetry leaves distinct, and misses further points near the edges by about 2 meV.", "Each mass is that of one parabolic band with as many holes and the same conductivity or Seebeck coefficient. Those are of the holes alone, and count the undoped crystal's own among them.", "The values without an axis are for grains of all orientations side by side.", "While one sign of carrier conducts, the coefficient depends on how the relaxation time changes with energy, and not on its length. The second set of values has scattering in proportion to the density of states, which in doped crystals missed measurements by more, nearly always falling short, and sometimes had the wrong sign.", "Doping only moves the Fermi level in the static crystal's bands, which is crude at 10²¹ per cm³. Phonon drag and polarons are left out, and whether the crystal can be so doped or so heated isn't calculated.", "The remaining notes are on the crystal's structure and ground state.", "r²SCAN puts Cu's and Ag's filled d levels too high, so such a compound's gap is typically 0.6 to 1.1 eV too narrow, and can close."], "caution": "Some of these results are doubtful; see the notes after them.", "values": {"net_doping_per_cm3": [1e+18, 1e+19, 1e+20, 1e+21], "seebeck_coefficient_microvolt_per_K": {"300 K": [468, 275, 114, 55], "600 K": [569, 388, 208, 100], "900 K": [-41, 434, 281, 138]}, "seebeck_coefficient_with_scattering_by_density_of_states_microvolt_per_K": {"300 K": [400, 209, 61, 6], "600 K": [313, 304, 126, 17], "900 K": [-365, 56, 176, 40]}, "seebeck_coefficient_by_axis_microvolt_per_K": {"a": {"300 K": [456, 263, 102, 47], "600 K": [557, 370, 190, 89], "900 K": [33, 423, 261, 126]}, "b": {"300 K": [502, 308, 138, 59], "600 K": [592, 419, 233, 110], "900 K": [-96, 449, 304, 150]}, "c": {"300 K": [498, 304, 137, 66], "600 K": [591, 422, 238, 112], "900 K": [-124, 448, 308, 149]}}, "conductivity_over_relaxation_time_1e18_per_ohm_m_s": {"300 K": [0.041, 0.4, 3.3, 21], "600 K": [0.031, 0.31, 2.8, 20], "900 K": [0.09, 0.26, 2.4, 18]}, "conductivity_over_relaxation_time_by_axis_1e18_per_ohm_m_s": {"a": {"300 K": [0.09, 0.86, 6.5, 32], "600 K": [0.06, 0.59, 5.1, 31], "900 K": [0.13, 0.45, 4.0, 28]}, "b": {"300 K": [0.016, 0.16, 1.6, 14], "600 K": [0.016, 0.16, 1.6, 14], "900 K": [0.062, 0.15, 1.4, 13]}, "c": {"300 K": [0.018, 0.18, 1.8, 17], "600 K": [0.018, 0.17, 1.7, 16], "900 K": [0.076, 0.17, 1.6, 15]}}, "undoped_seebeck_coefficient_microvolt_per_K": {"600 K": -366, "900 K": -253}, "undoped_seebeck_coefficient_with_scattering_by_density_of_states_microvolt_per_K": {"600 K": -521, "900 K": -346}, "undoped_seebeck_coefficient_by_axis_microvolt_per_K": {"a": {"600 K": -248, "900 K": -210}, "b": {"600 K": -442, "900 K": -280}, "c": {"600 K": -462, "900 K": -294}}, "undoped_conductivity_over_relaxation_time_1e18_per_ohm_m_s": {"600 K": 0.0084, "900 K": 0.11}, "undoped_conductivity_over_relaxation_time_by_axis_1e18_per_ohm_m_s": {"a": {"600 K": 0.011, "900 K": 0.15}, "b": {"600 K": 0.0064, "900 K": 0.082}, "c": {"600 K": 0.008, "900 K": 0.1}}, "undoped_carriers_of_each_sign_per_cm3": {"600 K": 4.6e+16, "900 K": 8.7e+17}, "fermi_level_below_the_valence_band_top_eV": {"300 K": [-0.08, -0.02, 0.07, 0.27], "600 K": [-0.22, -0.1, 0.03, 0.24], "900 K": [-0.37, -0.22, -0.03, 0.21]}, "conductivity_mass_in_electron_masses": {"300 K": [0.68, 0.7, 0.86, 1.3], "600 K": [0.91, 0.92, 1.0, 1.4], "900 K": [1.1, 1.1, 1.2, 1.5]}, "seebeck_mass_in_electron_masses": {"300 K": [0.82, 0.83, 0.92, 1.9], "600 K": [1.0, 1.0, 1.1, 1.8], "900 K": [1.3, 1.3, 1.4, 1.8]}, "highest_power_factor_over_relaxation_time_1e10_W_per_m_K2_s": {"300 K": 6.4, "600 K": 20, "900 K": 35}, "doping_at_that_power_factor_per_cm3": {"300 K": 1e+21, "600 K": 1e+21, "900 K": 1e+21}, "seebeck_coefficient_at_that_power_factor_microvolt_per_K": {"300 K": 55, "600 K": 100, "900 K": 138}, "with_a_coefficient_of_at_least_100_microvolt_per_K": {"highest_power_factor_over_relaxation_time_1e10_W_per_m_K2_s": {"300 K": 4.4}, "doping_at_that_power_factor_per_cm3": {"300 K": 6e+19}, "seebeck_coefficient_at_that_power_factor_microvolt_per_K": {"300 K": 143}}, "gap_of_these_bands_eV": 0.62}, "structure": {"cell": {"a": 7.672, "b": 6.646, "c": 6.309}, "sites": [["Cu", "4b", 0.249, 0.1895, 0], ["Zn", "2a", 0, 0.3541, 0.485], ["Ge", "2a", 0, 0.6616, 0.9889], ["Se", "4b", 0.2479, 0.8385, 0.1195], ["S", "2a", 0, 0.3431, 0.1126], ["S", "2a", 0, 0.6768, 0.6288]], "relaxed_in": "r²SCAN", "starting_structure": "a calculated one from the Materials Project"}, "ground_state": {"method": "r²SCAN", "program": "dft", "energy_above_hull_meV_per_atom": 7, "magnetic_order": "none"}, "notes_on_the_results": {"notes": ["The undoped crystal's own electrons and holes change the coefficient by 10 μV/K or more up to 10¹⁸ per cm³ at 600 K and up to 10¹⁹ at 900 K, and the second set's often at heavier doping and lower temperature too. Those values, of which some even have their sign reversed, hang on the gap, and on giving electrons and holes the same relaxation time. r²SCAN usually makes a gap too narrow. HSE06 gives these bands a gap of 1.45 eV.", "The bands have a gap of 0.62 eV, against a gap of 0.62 eV without spin–orbit coupling.", "Within 0.3 eV of their top, the valence bands have maxima at Γ (one valley), at Γ (one valley, 0.20 eV lower) and at Γ (one valley, 0.25 eV lower).", "The undoped values hang on the gap, and the coefficient above all on the assumption that electrons and holes have the same relaxation time. At 600 K they hold only for a perfect crystal, since a real one's defects can outnumber so few carriers. At 300 K the gap is too wide for the sums to give them.", "The highest power factor is sought among the dopings of 10¹⁷ to 10²¹ per cm³ that give the coefficient the carriers' own sign, and leave the Fermi level within 0.5 eV of the gap. At 300, 600 and 900 K it is still rising at one of those limits. At 300 K its coefficient is under 100 μV/K in size, so the carriers' own conduction of heat would leave a poor thermoelectric.", "The remaining notes are on the crystal's structure and ground state.", "Learned potentials relaxed some other structures of this formula and put them higher, and DFT didn't calculate them, so one may still be lower."]}, "run_times": {"this_property": ["r²SCAN+SOC single point with band energies, 4 runs (16 atoms, 72 k-points): from 36 s (bands at 14 k-points) to 70 s (bands at 36 k-points) on 16 vCPUs (AMD EPYC), summing to 3.6 min.", "BoltzTraP2, band interpolation and Boltzmann transport (16 atoms, 20 bands, 118 irreducible k-points): 9 s on 4 vCPUs (Intel Xeon).", "BoltzTraP2, band interpolation and search for valleys (16 atoms, 20 bands, 118 irreducible k-points): 6 s on 4 vCPUs (Intel Xeon).", "Together these used 59 vCPU-minutes."]}}